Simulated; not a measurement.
{"formula": "La3GeP", "space_group": "Pmmn", "property": "relaxed structure and formation energy", "method": {"name": "r²SCAN+rVV10", "program": "dft"}, "notes": ["A learned potential took the relaxation's first steps, and DFT finished it. No distortion of lower symmetry was looked for, except any that an order of spins or orbitals brings, so the crystal may be unstable against one.", "The hull is built from a list of measured and predicted phases of these elements, in the same method. Most of those were relaxed by a learned potential and then loosely by DFT, which in a few left the potential's cell as it was.", "The states at the Fermi level are averaged over about 0.1 eV.", "A label such as La1 counts that element's sites, in the structure's order.", "The formation energy is relative to double hcp La, diamond Ge and black P (measured enthalpies usually start from red P or else from white P, which lies higher).", "Our list of phases has no other structure of this formula, so none was compared.", "r²SCAN+rVV10 can give a metal moments that are too large, or that the real one lacks, and can choose the wrong order."], "caution": "Some of these results are doubtful; see the notes after them.", "values": {"formation_energy_eV_per_atom": -1.13, "energy_above_hull_meV_per_atom": 65, "cohesive_energy_eV_per_atom": 5.19, "band_gap_eV": 0.0, "states_at_fermi_level_per_eV_per_atom": 0.6, "unenhanced_sommerfeld_coefficient_mJ_per_K2_per_mol_of_atoms": 1.41, "density_g_per_cm3": 5.87, "volume_Å3_per_atom": 29.44, "magnetic_order": "ferromagnetic", "kind_of_order_is_decided_in_this_method": false, "net_moment_μB_per_formula_unit": 0.69, "dimensions_of_bonding": 3, "is_polar": false, "nearest_neighbours_Å": {"La–P": 2.95, "La–Ge": 3.03}, "neighbours": {"La1": "4 Ge (2 at 3.03 and 2 at 3.58 Å), 1 P at 3.12 Å and 4 La at 3.88 Å", "La2": "3 P (2 at 2.95 and 1 at 3.06 Å), 6 La (1 at 3.17 and 5 at 3.81 to 3.88 Å) and 2 Ge at 3.25 Å", "Ge": "8 La (2 at 3.03, 4 at 3.25 and 2 at 3.58 Å)", "P": "7 La (4 at 2.95, 2 at 3.06 and 1 at 3.12 Å)"}, "lowest_mixture_of_other_formulas": [{"formula": "La7GeP5", "space_group": "Cmcm", "share_of_atoms": 0.52, "formation_energy_eV_per_atom": -1.586, "structure_is_from": "Alexandria"}, {"formula": "La7Ge3", "space_group": "P6_3mc", "share_of_atoms": 0.356, "formation_energy_eV_per_atom": -0.698, "structure_is_from": "Alexandria"}, {"formula": "La4Ge3", "space_group": "I-43d", "share_of_atoms": 0.124, "formation_energy_eV_per_atom": -0.979, "structure_is_by_analogy": true}], "energy_above_that_mixture_meV_per_atom": 65}, "structure": {"origin_choice": 2, "cell": {"a": 4.379, "b": 6.982, "c": 9.628}, "sites": [["La", "2a", 0.25, 0.25, 0.0688], ["La", "4e", 0.25, 0.0229, 0.6639], ["Ge", "2b", 0.25, 0.75, 0.1491], ["P", "2a", 0.25, 0.25, 0.3923]], "relaxed_in": "r²SCAN+rVV10", "before_relaxation": {"source": "a calculated one from the Alexandria database", "space_group": "Pmmn", "origin_choice": 2, "cell": {"a": 4.412, "b": 6.999, "c": 9.581}, "sites": [["La", "2a", 0.25, 0.25, 0.0705], ["La", "4e", 0.25, 0.0217, 0.6635], ["Ge", "2b", 0.25, 0.75, 0.1462], ["P", "2a", 0.25, 0.25, 0.3919]]}}, "notes_on_the_results": {"notes": ["Through its 1 P, La1 shares corners with 6 La (La–P–La 79 to 149°). Through its 3 P, La2 shares edges with 3 La, and corners with 12 La (La–P–La 62 to 159°). That count leaves out Ge.", "The magnetic order is undecided, since a rougher run with opposed spins, which are slight within the atomic spheres, ended near or below parallel spins and wasn't followed up."], "on_the_method": {"known_error": "On compounds with a large volume per atom in our tests, it missed measured formation enthalpies by 0.06 eV per atom and volumes by 1.7% on average. Its competing phases and elements may have used any of our builds. Put on one zero, their energies agreed within 0.13 meV per atom in nine of ten, but about one magnetic run in fifty ended in another state."}}, "run_times": {"relaxation_and_ground_state": ["The learned potential PET-MAD, first guess at the structure, which DFT may not use (10 atoms): 13 s on 4 vCPUs (AMD EPYC).", "r²SCAN+rVV10 single point, 2 runs (10 atoms): 16 s (144 k-points, light settings) and 20 s (36 k-points, spin-polarised) on 4 vCPUs.", "r²SCAN+rVV10 single point, 10 runs: from 9 s (10 atoms, 320 k-points) to 29 s (20 atoms, 72 k-points, spin-polarised, light settings) on 16 vCPUs, summing to 3.2 min.", "r²SCAN+rVV10 relaxation, 2 runs (10 atoms, 5 steps): 10 s (140 k-points) and 27 s (120 k-points, spin-polarised) on 16 vCPUs.", "r²SCAN+rVV10 single point with band energies (10 atoms, 320 k-points, bands at 162 k-points, spin-polarised): 33 s on 16 vCPUs (Intel Xeon).", "Together these used 73 vCPU-minutes."]}}